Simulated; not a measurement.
{"formula": "CuInF6", "space_group": "R-3", "property": "altermagnetism and spin splitting", "method": {"name": "r²SCAN", "program": "dft", "known_error": "Its classing of a given order agreed with a second analysis for all 137 antiferromagnets in our tests, so it is as sure as the calculated order and structure."}, "notes": ["The remaining notes are on the crystal's structure and ground state.", "r²SCAN can choose the wrong magnetic order, or give one to a crystal that really has none."], "caution": "The crystal's structure or ground state is in some doubt; see the notes after the results.", "values": {"is_altermagnet": false, "largest_spin_moment_within_a_sphere_μB": 1.24}, "structure": {"cell": {"a": 5.01, "c": 13.77}, "sites": [["Cu", "3a", 0, 0, 0], ["In", "3b", 0, 0, 0.5], ["F", "18f", 0.0216, 0.3663, 0.7462]], "relaxed_in": "r²SCAN", "starting_structure": "a calculated one, made by putting other elements into a structure from the Materials Project or the Crystallography Open Database and relaxing it with the learned potential PET-OMat"}, "ground_state": {"method": "r²SCAN", "program": "dft", "energy_above_hull_meV_per_atom": 9, "magnetic_order": "antiferromagnetic"}, "notes_on_the_results": {"notes": ["In the calculated order, spins are parallel out to 5.01 Å, and opposed in all of the Cu–Cu pairs at 5.43 Å and in all at 7.39 Å. The real crystal's pattern can be another.", "It isn't an altermagnet, since a translation takes one spin's atoms to the other's, which makes the two spins' bands the same at every k-point. None of the orders that were searched is one.", "The remaining notes are on the crystal's structure and ground state.", "Without a U, the gap in r²SCAN of a compound with moments on an open d shell can be several times too narrow."]}}